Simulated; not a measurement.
{"formula": "BaAgAl", "space_group": "P2_1/c", "property": "relaxed structure and formation energy", "method": {"name": "r²SCAN", "program": "dft", "known_error": "On alloys and other crystals with few anions or none in our tests, it missed measured formation enthalpies by 0.05 eV per atom and volumes by 1.5% on average. Its competing phases and elements may have used any of our builds. Put on one zero, their energies agreed within 0.13 meV per atom in nine of ten, but about one magnetic run in fifty ended in another state."}, "notes": ["A learned potential took the relaxation's first steps, and DFT finished it. No distortion of lower symmetry was looked for, except any that an order of spins or orbitals brings, so the crystal may be unstable against one.", "The hull is built from a list of measured and predicted phases of these elements, in the same method. Most of those were relaxed by a learned potential and then loosely by DFT, which in a few left the potential's cell as it was.", "In our tests the cohesive energies of 22 transition metals missed by 0.4 eV per atom on average, and a compound carries its elements' errors in proportion.", "The states at the Fermi level are averaged over about 0.1 eV.", "The formation energy is relative to bcc Ba, fcc Ag and fcc Al.", "Our list of phases has no other structure of this formula, so none was compared."], "structure": {"cell": {"a": 6.769, "b": 6.973, "c": 8.496, "beta": 119.03}, "sites": [["Ba", "4e", 0.203, 0.1412, 0.3902], ["Ag", "4e", 0.3862, 0.6018, 0.3164], ["Al", "4e", 0.264, 0.6349, 0.5697]], "relaxed_in": "r²SCAN", "before_relaxation": {"source": "a calculated one from the Alexandria database", "space_group": "P2_1/c", "cell": {"a": 6.731, "b": 6.907, "c": 8.588, "beta": 117.56}, "sites": [["Ba", "4e", 0.2014, 0.1394, 0.3849], ["Ag", "4e", 0.3876, 0.6056, 0.3098], ["Al", "4e", 0.253, 0.6301, 0.5601]]}}, "values": {"formation_energy_eV_per_atom": -0.256, "energy_above_hull_meV_per_atom": 41, "cohesive_energy_eV_per_atom": 3.09, "band_gap_eV": 0.0, "states_at_fermi_level_per_eV_per_atom": 0.37, "unenhanced_sommerfeld_coefficient_mJ_per_K2_per_mol_of_atoms": 0.86, "density_g_per_cm3": 5.16, "volume_Å3_per_atom": 29.22, "magnetic_order": "none", "dimensions_of_bonding": 3, "is_polar": false, "nearest_neighbours_Å": {"Ag–Al": 2.6, "Ba–Ag": 3.23}, "neighbours": {"Ba": "5 Ag at 3.23 to 3.95 Å, 6 Al at 3.52 to 3.79 Å and 1 Ba at 4.03 Å", "Ag": "3 Al (1 at 2.60, 1 at 2.65 and 1 at 2.66 Å), 1 Ag at 3.07 Å and 5 Ba at 3.23 to 3.95 Å", "Al": "3 Ag (1 at 2.60, 1 at 2.65 and 1 at 2.66 Å), 6 Ba at 3.52 to 3.79 Å and 1 Al at 3.69 Å"}, "lowest_mixture_of_other_formulas": [{"formula": "Ba7Al10", "space_group": "R-3m", "share_of_atoms": 0.425, "formation_energy_eV_per_atom": -0.299, "structure_is_from": "the Materials Project"}, {"formula": "BaAg2", "space_group": "P6/mmm", "share_of_atoms": 0.375, "formation_energy_eV_per_atom": -0.291, "structure_is_from": "the Materials Project"}, {"formula": "Ba2Ag5Al5", "space_group": "Amm2", "share_of_atoms": 0.2, "formation_energy_eV_per_atom": -0.306, "structure_is_from": "the Materials Project"}], "energy_above_that_mixture_meV_per_atom": 41}, "notes_on_the_results": {"notes": ["The BaAg₂ in the mixture lies 7 meV per atom below a measured form, which is in space group Imma (COD 2009180).", "No lower state came from starting with parallel spins."]}, "run_times": {"relaxation_and_ground_state": ["The learned potential PET-MAD, first guess at the structure, which DFT may not use (12 atoms): 12 s on 4 vCPUs (Intel Xeon).", "r²SCAN single point, 2 runs (12 atoms): 16 s (96 k-points, light settings) and 28 s (24 k-points, spin-polarised) on 4 vCPUs (Intel Xeon).", "r²SCAN single point, 3 runs (12 atoms): from 6 s (96 k-points, spin-polarised, light settings) to 19 s (280 k-points) on 16 vCPUs, summing to 31 s.", "r²SCAN relaxation (12 atoms, 120 k-points, 7 steps): 11 s on 16 vCPUs (AMD EPYC).", "r²SCAN single point with band energies (12 atoms, 150 k-points, bands at 220 k-points): 25 s on 16 vCPUs (Intel Xeon).", "Together these used 22 vCPU-minutes."]}}